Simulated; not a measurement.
{"formula": "Cs2Mg(SeO3)2", "space_group": "R-3m", "property": "spin–orbit splittings at the band edges", "method": {"name": "r²SCAN with spin–orbit coupling", "program": "dft", "known_error": "In our tests on 11 semiconductors with no atom heavier than tellurium, r²SCAN's split-off energies were typically 5% under the measured ones (in Carrier and Wei, arXiv:cond-mat/0403409), while its gaps are usually too narrow, and its spin splittings have had only one test against measurement (Sakano et al., arXiv:1205.3005)."}, "notes": ["The bands, and so the gap, were made self-consistent with spin–orbit coupling, with no atom moved.", "The crystal has an inversion, which with time reversal keeps every level twofold, so no band's spins are split.", "Coordinates of k are in the reciprocal axes of the conventional cell.", "The remaining notes are on the crystal's structure and ground state.", "The gap in r²SCAN is typically 20 to 30% too narrow, by our tests."], "structure": {"cell": {"a": 5.641, "c": 21.079}, "sites": [["Cs", "6c", 0, 0, 0.2006], ["Mg", "3a", 0, 0, 0], ["Se", "6c", 0, 0, 0.363], ["O", "18h", 0.1587, 0.8413, 0.6033]], "relaxed_in": "r²SCAN", "starting_structure": "a calculated one, made by putting other elements into a structure from the Materials Project or the Crystallography Open Database and relaxing it with the learned potential PET-OMat"}, "values": {"r²SCAN_gap_without_the_coupling_eV": 5.06, "r²SCAN_gap_with_the_coupling_eV": 5.06, "valence_top_at": "near k = (0.17, 0.33, 1.33)", "conduction_bottom_at": "near k = (0.29, 0.29, 0)", "valence_spin_splitting_meV": 0, "valence_spin_splitting_coefficient_α_eV_Å": 0, "conduction_spin_splitting_meV": 0, "conduction_spin_splitting_coefficient_α_eV_Å": 0}, "ground_state": {"method": "r²SCAN", "program": "dft", "energy_above_hull_meV_per_atom": 0, "magnetic_order": "none"}, "notes_on_the_results": {"notes": ["Without the coupling, neither edge is a threefold level that lies clear of the other bands, so no split-off energy is given."]}, "run_times": {"this_property": ["r²SCAN+SOC single point with band energies (11 atoms, 4×4×4 k-mesh, with a search for the band edges over many further k-points): 8 s on 16 vCPUs (Intel Xeon)."]}}